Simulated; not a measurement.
{"formula": "Zr6Tl2H", "space_group": "Fm-3m", "property": "optical response and colour of a metal", "method": {"name": "r²SCAN", "program": "dft", "known_error": "In our tests on 21 metals, its reflectance near 633 nm missed the measured one by 4 percentage points in the median, but by 19 to 28 in copper, TiN and AuAl₂, and in an earlier test by 38 in VN."}, "notes": ["The spectrum is that of independent particles, without local fields or spin–orbit coupling. The free electrons' damping isn't calculated, but taken as 0.1 eV. The transitions between bands are smeared by 0.1 eV, and their lifetimes, which would smooth peaks and dips, are left out.", "A reflectance is a flat surface's at normal incidence, and the colour is that of its mirror reflection in daylight. They and ε are means over polarisations. The film is free-standing and has that mean ε, and the sunlight is AM1.5G. The sphere is far smaller than the wavelength, and a value for a range is a mean over photon energy. The dip is the lowest clear local minimum from 390 to 750 nm, and its place is only rough.", "The lowest plasmon is taken as the first energy at which ε₁ rises through zero with an ε₂ under 2, or under 5 if that zero is sharp. The strongest peak of energy loss can lie far higher. Over 8 eV ε₁ often grazes zero, so the plasmon can be many eV wide, and another zero could have counted. Its energy hasn't been tested against measurement."], "values": {"unscreened_plasma_energy_of_free_electrons_eV": 3.19, "lowest_plasmon_eV": 15.07, "interband_onset_eV": null, "reflectance_percent": {"450 nm": 48, "550 nm": 55, "633 nm": 55, "650 nm": 55}, "permittivity_at_633_nm": {"ε1": -1.9, "ε2": 20}, "dip_in_reflectance": {"wavelength_nm": 390, "reflectance_percent": 42}, "interband_ε2": {"0.5 eV": 72, "0.75 eV": 61, "1 eV": 47, "1.25 eV": 37, "1.5 eV": 30, "2 eV": 20, "3 eV": 11, "5 eV": 6.4}, "plasmonic_quality_−ε1/ε2_at_633_nm": 0.1, "colour_CIELAB": {"L*": 79, "a*": -1, "b*": 5, "C*": 6}, "sunlight_absorbed_by_an_opaque_piece_percent": 40, "daylight_through_a_10_nm_film_percent": 25, "absorption_of_a_small_sphere_in_water_um2_per_um3": {"400 to 700 nm": 17, "700 to 1350 nm": 4.6}, "mean_interband_ε2_from_800_to_2500_nm": 48}, "structure": {"cell": {"a": 8.971}, "sites": [["Zr", "24e", 0.2505, 0, 0], ["Tl", "8c", 0.25, 0.25, 0.25], ["H", "4a", 0, 0, 0]], "relaxed_in": "r²SCAN", "starting_structure": "a calculated one from the Alexandria database"}, "ground_state": {"method": "r²SCAN", "program": "dft", "energy_above_hull_meV_per_atom": 8, "magnetic_order": "none"}, "notes_on_the_results": {"notes": ["The mean ε₁ first rises through zero at 0.63 eV, but with an ε₂ of 68 that is too damped to count as a plasmon. The lowest zero that is sharp, or has little loss, is the plasmon at 15.07 eV.", "Up to 8 eV, the mean ε₂ of the transitions between bands has local peaks of 14 at 3.8 eV and 11 at 5.8 eV. It is already over 1 at 0.3 eV, the lowest energy that is looked at, so no onset is given. A clear window, in which it stays under 1 just above the plasmon, is looked for only where the plasmon lies under 5 eV.", "Between 0.5 and 5 eV, a small sphere of it in water absorbs with its most prominent peak at 4.84 eV, where its cross-section for each volume is 70 μm² per μm³ and ε is −0.99 + 6.4i. The sphere's plasmon needs ε₁ near −3.5 and a small ε₂."]}, "run_times": {"this_property": ["r²SCAN single point with independent-particle optics (9 atoms, 7×7×7 k-mesh, 133 bands, k·p interpolation between the k-points): 66 s on 4 vCPUs (Intel Xeon)."]}}